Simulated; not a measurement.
{"formula": "C6H3O2NCl2", "space_group": "P-1", "property": "relaxed structure and formation energy", "method": {"name": "r²SCAN+rVV10", "program": "dft", "known_error": "On molecular and organic crystals with hydrogen in our tests, none with a Hubbard U, it put 14 formation energies 0.1 eV per atom below their measured enthalpies, and made volumes 5% too small, on average. Its competing phases and elements may have used any of our builds. Put on one zero, their energies agreed within 0.13 meV per atom in nine of ten, but about one magnetic run in fifty ended in another state."}, "notes": ["The hull is built from a list of measured and predicted phases of these elements, in the same method. Most of those were relaxed by a learned potential and then loosely by DFT, which in a few left the potential's cell as it was.", "The formation energy leaves out zero-point energy, which matters with so much hydrogen.", "The cohesive energy is relative to free atoms, and not to free molecules.", "An organic compound can lie far above the hull and still keep, since its bonds change only over high barriers.", "A label such as C1 counts that element's sites, in the structure's order.", "The formation energy is relative to graphite, H₂ molecules, O₂ molecules, N₂ molecules and Cl₂ molecules.", "Another structure of this formula may hold other molecules, as an isomer does, and then isn't a form of the same compound.", "In a crystal of molecules, the gap in r²SCAN+rVV10 was typically 35 to 45% narrower than by G₀W₀ in our tests."], "structure": {"cell": {"a": 7.087, "b": 7.193, "c": 8.155, "alpha": 71.31, "beta": 70.85, "gamma": 64.14}, "sites": [["C", "2i", 0.061, 0.2397, 0.1057], ["C", "2i", 0.0948, 0.7313, 0.1282], ["C", "2i", 0.102, 0.2503, 0.7536], ["C", "2i", 0.114, 0.734, 0.9534], ["C", "2i", 0.2563, 0.2206, 0.9859], ["C", "2i", 0.28, 0.2277, 0.8078], ["H", "2i", 0.0455, 0.2333, 0.2439], ["H", "2i", 0.2287, 0.7136, 0.1757], ["H", "2i", 0.3931, 0.2007, 0.0308], ["O", "2i", 0.0035, 0.1697, 0.5517], ["O", "2i", 0.2236, 0.3357, 0.4498], ["N", "2i", 0.1119, 0.2513, 0.5717], ["Cl", "2i", 0.3592, 0.7052, 0.8054], ["Cl", "2i", 0.4706, 0.8074, 0.3305]], "relaxed_in": "r²SCAN+rVV10", "before_relaxation": {"source": "a measured one from the Crystallography Open Database", "space_group": "P-1", "cell": {"a": 7.14, "b": 7.264, "c": 8.242, "alpha": 72.78, "beta": 70.3, "gamma": 66.35}, "sites": [["C", "2i", 0.0589, 0.2395, 0.1051], ["C", "2i", 0.0898, 0.7296, 0.129], ["C", "2i", 0.1071, 0.2504, 0.7561], ["C", "2i", 0.1119, 0.7335, 0.9548], ["C", "2i", 0.2544, 0.2189, 0.9877], ["C", "2i", 0.2817, 0.2252, 0.8111], ["H", "2i", 0.0418, 0.2352, 0.2255], ["H", "2i", 0.2068, 0.7138, 0.1687], ["H", "2i", 0.3717, 0.2001, 0.0283], ["O", "2i", 0.0276, 0.1611, 0.5485], ["O", "2i", 0.2252, 0.3515, 0.4565], ["N", "2i", 0.123, 0.2536, 0.5728], ["Cl", "2i", 0.3579, 0.7045, 0.809], ["Cl", "2i", 0.4693, 0.8119, 0.3272]]}}, "values": {"formation_energy_eV_per_atom": -0.093, "energy_above_hull_meV_per_atom": 467, "cohesive_energy_eV_per_atom": 4.83, "band_gap_eV": 2.4, "gap_is_direct": false, "least_direct_gap_eV": 2.45, "density_g_per_cm3": 1.84, "volume_Å3_per_atom": 12.34, "magnetic_order": "none", "dimensions_of_bonding": 0, "is_polar": false, "nearest_neighbours_Å": {"C–H": 1.08, "O–N": 1.22, "C–C": 1.38, "C–Cl": 1.72}, "neighbours": {"C1, C2 and C5": "1 H at 1.08 Å and 2 C at 1.38 to 1.39 Å (C–C–C 119 to 121°)", "C3": "2 C at 1.39 and 1.40 Å and 1 N at 1.46 Å", "C4 and C6": "2 C at 1.38 to 1.40 Å (118 to 121° apart) and 1 Cl at 1.72 to 1.73 Å", "H1, H2 and H3": "1 C at 1.08 Å", "O1 and O2": "1 N at 1.22 Å", "N": "2 O at 1.22 Å (124° apart) and 1 C at 1.46 Å", "Cl1 and Cl2": "1 C at 1.72 to 1.73 Å"}, "lowest_mixture_of_other_formulas": [{"formula": "C", "share_of_atoms": 0.327}, {"formula": "NH4Cl", "space_group": "P-43m", "share_of_atoms": 0.321, "formation_energy_eV_per_atom": -0.706, "structure_is_from": "the Materials Project"}, {"formula": "CO2", "space_group": "Pa-3", "share_of_atoms": 0.214, "formation_energy_eV_per_atom": -1.384, "structure_is_from": "the Materials Project"}, {"formula": "C2Cl6", "space_group": "Pnma", "share_of_atoms": 0.119, "formation_energy_eV_per_atom": -0.301, "structure_is_from": "the Materials Project"}, {"formula": "N2", "space_group": "P4_2/mnm", "share_of_atoms": 0.018, "formation_energy_eV_per_atom": -0.047, "structure_is_from": "the Materials Project"}], "energy_above_that_mixture_meV_per_atom": 467}, "measured": ["The calculation began from the structure of COD 4503058 (doi:10.1021/cg070131c).", "Measured: volume 12.94 Å³/atom (150 K, diffraction)."], "notes_on_the_results": {"notes": ["DFT reaches this structure both by itself and after a learned potential has taken the relaxation's first steps. No distortion of lower symmetry was looked for, except any that an order of spins or orbitals brings, so the crystal may be unstable against one.", "The strongest bonds, judged by their lengths, form separate C₆H₃O₂NCl₂ groups, and the shortest contact between those is H–O at 2.34 Å. Between atoms other than H it is O–O at 2.85 Å.", "Another structure of this formula, a measured one (COD 4512760) in space group C2/c, lies 220 meV per atom below the crystal. That structure has a formation energy of −0.313 eV per atom and 13.1 Å³ per atom, and is listed with 56 atoms in its primitive cell. On its own mesh of k-points, that structure's gap is 3.9 eV in r²SCAN+rVV10.", "No moments survive from a start with parallel spins.", "The band gap is indirect, from the zone-boundary point k = (0, 0.5, 0) to the zone-boundary point k = (0.5, 0.5, 0.5). The least direct gap lies at the zone-boundary point k = (0.5, 0.5, 0.5). Here k is in the reciprocal axes of the conventional cell."]}, "run_times": {"relaxation_and_ground_state": ["The learned potential PET-MAD, first guess at the structure, which DFT may not use (28 atoms): 16 s on 4 vCPUs (AMD EPYC).", "r²SCAN+rVV10 single point, 2 runs (28 atoms, 36 k-points, spin-polarised): 16 to 17 s each on 16 vCPUs (Intel Xeon).", "r²SCAN+rVV10 relaxation, 4 runs (28 atoms): from 11 s (36 k-points, 2 steps) to 41 s (36 k-points, 13 steps) on 16 vCPUs (Intel Xeon), summing to 90 s.", "r²SCAN+rVV10 single point with band energies, 3 runs (28 atoms, 36 k-points): from 12 s (bands at 60 k-points) to 16 s (bands at 30 k-points) on 16 vCPUs (Intel Xeon), summing to 41 s.", "Together these used 45 vCPU-minutes."]}}